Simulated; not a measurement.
{"formula": "CaGe", "space_group": "Cmcm", "property": "Bader charges", "method": {"name": "r²SCAN, with Bader's analysis of the density", "program": "our DFT code", "known_error": "In our tests on over 100 crystals, our DFT code's and VASP's mean charges of an element differed by 0.01 e in the median, and by about 0.3 e at most, in perchlorates, where our DFT code's match a calculation with all the electrons."}, "notes": ["A Bader charge is not an oxidation state: in a salt it's usually smaller, and in an alloy it also counts how the atoms share the space.", "Our own script averages the atoms' charges, and gives any maximum of the density on a bond between two like atoms of a non-metal or metalloid to those atoms.", "Electrons between the atoms, as in an electride, count as an atom's unless the density has a maximum there."], "structure": {"cell": {"a": 4.559, "b": 10.781, "c": 4.006}, "sites": [["Ca", "4c", 0, 0.1362, 0.25], ["Ge", "4c", 0, 0.4243, 0.25]], "relaxed_in": "r²SCAN", "starting_structure": "a calculated one from the Materials Project"}, "values": {"mean_charges_e": {"Ca": 1.34, "Ge": -1.34}, "mean_basin_volumes_Å3": {"Ca": 15.2, "Ge": 34.1}}, "ground_state": {"method": "r²SCAN", "program": "our DFT code", "energy_above_hull_meV_per_atom": 0, "magnetic_order": "none"}, "run_times": {"this_property": ["Our DFT code, r²SCAN single point with Bader charges (4 atoms, 2,400 k-points): 12 s on 4 vCPUs (AMD EPYC)."]}}